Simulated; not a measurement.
{"formula": "YNbN2", "space_group": "P6_3/mmc", "property": "lattice thermal conductivity", "of": {"temperature_K": 300}, "method": {"name": "the phonons' Boltzmann equation with three-phonon, four-phonon and isotope scattering but none by electrons, and wave-like tunnelling between branches, on forces from r²SCAN", "program": "The DFT code, phono3py 4.13 and FourPhonon 1.3, with our own scripts for the force constants", "known_error": "In our test of r²SCAN near 300 K on 44 crystals that are bonded in three dimensions, it lay typically 13% above single crystals' measured values and 50% above polycrystals', and one in ten was off by a factor of 2. None of those was a metal or a magnet, or held hydrogen."}, "notes": ["The conductivity is a mean over directions, for the perfect lattice as it is at 0 K, whether or not that survives to this temperature.", "The force constants were fitted to the forces in 78 randomly displaced supercells, without the long-range forces of Born charges, which need a gap.", "In r²SCAN the crystal has no gap, or one of under 0.1 eV. Heat that electrons carry, which is most of a good metal's, is left out, and so is their scattering of phonons. In our test, InAs, InSb and black phosphorus, whose calculated gaps are under 0.1 eV, came within 13% of their measured conductivities. Cu, TiC and θ-TaN came within 15% of the lattice's part in published calculations that have that scattering, but W was 4 times as high. Al was about 2 to 3.5 times as high as published even without it. TiN, HfN, TaC and NbC, which were checked for their high values, were 4 to 9 times as high as published lattice parts.", "The strongest bonds set the cubic forces' share, which says little of a loosely held atom.", "The carriers' medians are weighted by the heat that each mode carries, and that of the free path needn't be the product of the other two. These medians follow whichever modes still carry the heat, so more scattering can raise them.", "Branches are counted from the lowest at each wavevector.", "The phonons' mesh has 1,445 wavevectors, and a listed mode's share of the heat is that of all its equivalent wavevectors together. The modes nearest Γ also stand for the longer waves that the mesh misses, so their shares, and those of the lowest frequencies, depend on the mesh.", "The grains' walls are taken to scatter every phonon. The values by axis within one grain include tunnelling.", "The crystal is taken as perfectly ordered, and any mixing of its elements on one kind of site, as in a solid solution, would usually lower the conductivity, and greatly if their masses differ widely.", "The heat capacity and the diffusivity too are the vibrations' alone.", "The supercells' electrons are smeared by 0.2 eV, which weakens any anomaly that comes from the Fermi surface.", "Wavevectors q are in the reciprocal axes of the conventional cell."], "caution": "The crystal's structure or ground state is in some doubt; see the notes after the results.", "structure": {"cell": {"a": 3.188, "c": 11.062}, "sites": [["Y", "2a", 0, 0, 0], ["Nb", "2c", "1/3", "2/3", 0.25], ["N", "4f", "1/3", "2/3", 0.632]], "relaxed_in": "r²SCAN", "starting_structure": "a calculated one, made by putting other elements into a structure from the Materials Project or the Crystallography Open Database and relaxing it with the learned potential PET-OMat"}, "values": {"conductivity_W_per_m_K": 84, "conductivity_by_axis_W_per_m_K": {"a": 97, "b": 97, "c": 59}, "isotopically_pure_conductivity_W_per_m_K": 84, "conductivity_in_100_nm_grains_W_per_m_K": 34, "conductivity_by_axis_within_one_100_nm_grain_W_per_m_K": {"a": 40, "b": 40, "c": 20}, "frequency_below_which_heat_is_carried_in_100_nm_grains_cm-1": {"50%": 179, "90%": 230}, "percent_of_heat_by_the_lowest_three_branches_in_100_nm_grains": 32, "lattice_thermal_diffusivity_mm2_per_s": 33, "isochoric_heat_capacity_MJ_per_m3_K": 2.58, "heat_carriers": {"median_free_path_nm": 160, "median_speed_km_per_s": 3.5, "median_lifetime_ps": 44, "percent_of_heat_capacity_that_carries_half_the_heat": 4.1}, "frequency_below_which_heat_is_carried_cm-1": {"50%": 169, "90%": 215}, "percent_of_heat_by_frequency_cm-1": {"0 to 50": 4, "50 to 75": 9, "75 to 100": 4, "100 to 125": 7, "125 to 150": 11, "150 to 175": 18, "175 to 200": 26, "200 to 225": 14, "225 to 250": 4, "over 250": 3}, "percent_of_heat_by_branch": {"1": 7, "2": 10, "3": 17, "4": 14, "5": 14, "6": 10, "7 to 24": 28}, "modes_that_carry_the_most_heat": [{"branch": 3, "at": "q = (1/17, 0, 0)", "equivalent_wavevectors": 6, "frequency_cm-1": 56, "speed_km_per_s": 7.8, "lifetime_ps": 110, "percent_of_heat": 2.5}, {"branch": 5, "at": "q = (2/17, 1/17, 2/5)", "equivalent_wavevectors": 24, "frequency_cm-1": 164, "speed_km_per_s": 6.0, "lifetime_ps": 69, "percent_of_heat": 2.4}, {"branch": 2, "at": "q = (1/17, 0, 1/5)", "equivalent_wavevectors": 12, "frequency_cm-1": 45, "speed_km_per_s": 4.8, "lifetime_ps": 160, "percent_of_heat": 2.3}, {"branch": 3, "at": "q = (0, 0, 1/5)", "equivalent_wavevectors": 2, "frequency_cm-1": 51, "speed_km_per_s": 8.4, "lifetime_ps": 220, "percent_of_heat": 1.8}, {"branch": 5, "at": "q = (2/17, 1/17, 1/5)", "equivalent_wavevectors": 24, "frequency_cm-1": 148, "speed_km_per_s": 6.5, "lifetime_ps": 42, "percent_of_heat": 1.8}, {"branch": 5, "at": "q = (3/17, 0, 1/5)", "equivalent_wavevectors": 12, "frequency_cm-1": 164, "speed_km_per_s": 6.2, "lifetime_ps": 81, "percent_of_heat": 1.5}, {"branch": 3, "at": "q = (1/17, 0, 1/5)", "equivalent_wavevectors": 12, "frequency_cm-1": 75, "speed_km_per_s": 7.7, "lifetime_ps": 38, "percent_of_heat": 1.5}, {"branch": 6, "at": "q = (3/17, 1/17, 1/5)", "equivalent_wavevectors": 24, "frequency_cm-1": 188, "speed_km_per_s": 5.3, "lifetime_ps": 51, "percent_of_heat": 1.4}], "heat_capacity_weighted_anharmonic_linewidth_percent_of_frequency": 0.29, "cubic_forces_at_classical_thermal_displacements_percent_of_harmonic": 10, "four_phonon_percent_of_heat_carrying_phonons_scattering": 9, "tunnelling_percent_of_conductivity": 0}, "ground_state": {"method": "r²SCAN", "program": "dft", "energy_above_hull_meV_per_atom": 0, "magnetic_order": "none"}, "notes_on_the_results": {"notes": ["The conductivity would be 12% higher without four-phonon scattering, and 7% lower in the relaxation-time approximation.", "Our own correction for the longest sound waves, which phono3py's mesh samples poorly, gives 4% of the conductivity.", "By the fitted force constants, the lowest optical mode at Γ is 117 cm⁻¹, moving the atoms mostly perpendicular to c, with 94% of its kinetic energy on Y; and the lowest mode of the waves that double the cell, at A, is 70 cm⁻¹, moving the atoms mostly perpendicular to c, with 48% of its kinetic energy on Y, 40% on Nb and 11% on N. A mode can be low because its atoms are heavy, so these shares needn't show which atom is held most loosely.", "A separate calculation of its harmonic spectrum, by frozen waves, found no imaginary mode at its own wavevectors.", "The remaining notes are on the crystal's structure and ground state.", "In r²SCAN, a gap as narrow as this crystal's is often half the real one, or less."]}, "run_times": {"this_property": ["Drawing of randomly displaced supercells: 1 s on 4 vCPUs (AMD EPYC).", "r²SCAN single point, 82 runs: from 10 s (24 atoms, 72 k-points) to 41 s (40 atoms, 84 k-points) on 16 vCPUs (AMD EPYC), summing to 26 min.", "phono3py and FourPhonon, phonon Boltzmann transport with three-phonon scattering and randomly sampled four-phonon processes, after a fit of force constants to given forces (8 atoms, 1,445 three-phonon q-points): 4.8 min on 16 vCPUs (AMD EPYC).", "Together these used 8.2 vCPU-hours."]}}